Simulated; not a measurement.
{"material": "amorphous Si oxynitride with 11% N", "nominal_atomic_percent": {"N": 7.2, "O": 58.27, "Si": 34.53}, "how_its_cells_were_made": "The learned potential PET-MAD-S 1.6 cooled 6 melts of about 100 atoms (starting temperature 4200 to 4500 K) at 93 to 99 K/ps, with its pressure corrected to DFT's, to 45% of their starting temperature, and then to 300 K in a few ps. VASP, in r²SCAN+rVV10 without spin, then relaxed each glass's atoms and volume at 0 K. Springs kept the hot anions from pairing. So fast a quench leaves more disorder than a real glass has, and the composition may really crystallise or unmix.", "cells": 6, "density": {"method": "The volume that VASP's r²SCAN+rVV10 gave after the learned potential's quench.", "known_error": "It was 4% from the measured density (root mean square) in 45 oxide glasses and dense films.", "caution": "Some of these results are doubtful; see the notes after them.", "g_per_cm3": 2.33, "notes_on_the_results": {"caution": ["In cell 5, 10% of the volume lies over 2.2 Å from any atom, where another cell of this glass has 3%. Such holes can put the density, the conductivity and the dielectric constants far under a dense film's."]}}, "thermal_conductivity": {"method": "Calculated by the harmonic theory of Allen and Feldman, in r²SCAN+rVV10 without spin, by our plane-wave PAW DFT code. That relaxed each cell's atoms again at its volume, to 0.003 eV/Å, and found its force constants by perturbation theory, at 500 eV and Γ. They were interpolated to 4×4×4 wavevectors, with the long-ranged forces of the Born charges. A mode's diffusivity sums its couplings to the others by the heat flux, and we gave that sum's delta function a Gaussian's standard deviation of 1.5 to 1.6 meV, which is four spacings of the lower half of the modes. The modes have Bose–Einstein statistics, and the structure is frozen at every temperature. Anharmonicity, the long free paths of sound waves, any electrons' heat and a film's interfaces are left out.", "known_error": "It usually reads low, and it failed its check on films. For about 55 bulk oxide glasses at room temperature, it gave a median 0.8 of the measured value, and 0.65 to 1.1 for eight in ten. About a quarter of those were measured as diffusivities, which we multiplied by our own heat capacities. For 19 oxide and nitride films the median was 0.8 too, but that range was 0.5 to 1.6, and it predicted the changes between one laboratory's films no better than assuming none. In–Zn and In–Ga–Zn oxides read 0.45 to 0.75, and no oxide of Hf or Zr could be checked. Other temperatures are nearly unchecked, and the cold values can be much lower still, as Si₃N₄'s was at 100 K.", "numerical_tests": "In tests on three to fourteen oxide cells each, other k-points, a higher cutoff or HSE06 moved the value at 300 K by under 2%. Twice the atoms moved Al₂O₃'s by 2%, and SiO₂'s by −1 ± 8%. VASP's force constants, with our own sum, agreed within 3% in two cells.", "at_300_k_w_per_m_k": 0.963, "its_standard_error_over_the_cells": 0.03, "by_cell_at_300_k_w_per_m_k": {"1": 1.08, "2": 0.998, "3": 0.896, "4": 0.945, "5": 0.903, "6": 0.957}, "thermal_diffusivity_at_300_k_mm2_per_s": 0.567, "by_temperature_w_per_m_k": {"100 K": 0.449, "150 K": 0.645, "200 K": 0.785, "250 K": 0.887, "300 K": 0.963, "400 K": 1.07, "500 K": 1.14, "600 K": 1.18}}, "minimum_thermal_conductivity": {"method": "Cahill and Pohl's formula, for comparison, with the speeds of sound from Voigt's averages of VASP's r²SCAN+rVV10 elastic constants. For those a learned potential proposed how the ions follow a strain.", "known_error": "For about 75 oxides and nitrides, the value at 300 K was a median 1.0 times the measured one, and 0.7 to 1.6 for eight in ten. Such cells' Young's moduli average about a fifth under the measured ones, so the speeds are probably a tenth low.", "longitudinal_and_transverse_speeds_km_per_s": [6.46, 3.8], "at_300_k_w_per_m_k": 1.1, "at_high_temperature_w_per_m_k": 1.3}, "thermodynamics": {"method": "Our harmonic sums over the same r²SCAN+rVV10 modes of our DFT code, at constant volume.", "known_error": "They weren't checked against measurements. They leave out anharmonicity, expansion, the glass transition and the configurational entropy.", "heat_capacity_j_per_g_k": {"100 K": 0.244, "150 K": 0.395, "200 K": 0.524, "250 K": 0.634, "300 K": 0.727, "400 K": 0.87, "500 K": 0.968, "600 K": 1.04}, "vibrational_entropy_at_300_k_j_per_k_and_mole_of_atoms": 13.3, "zero_point_energy_mev_per_atom": 106.0}, "vibrations": {"method": "Our sums over the same harmonic r²SCAN+rVV10 modes and Allen–Feldman diffusivities of our DFT code, with the cells pooled. A participation ratio is 1 where all atoms share a mode's energy equally.", "known_error": "They weren't checked against measurements. In four cells of various glasses, VASP's wavenumbers agreed within about 5 cm⁻¹ (root mean square). So small a cell describes the lowest band poorly, and overstates a localised mode's participation ratio.", "columns": ["per cent of the modes", "their mean diffusivity in mm²/s", "per cent of the conductivity at 300 K", "their mean participation ratio at Γ", "per cent of the infrared intensity at Γ, by the Born charges of every cell"], "by_wavenumber_per_cm": {"0 to 100": [4.8, 1.023, 14.8, 0.47, 0.0], "100 to 200": [10.8, 0.833, 26.0, 0.51, 0.2], "200 to 300": [11.7, 0.687, 21.5, 0.49, 0.8], "300 to 400": [13.6, 0.533, 17.4, 0.5, 3.8], "400 to 500": [12.2, 0.355, 9.1, 0.47, 10.5], "500 to 600": [5.3, 0.302, 2.8, 0.41, 2.5], "600 to 700": [4.9, 0.393, 2.8, 0.37, 3.1], "700 to 800": [7.1, 0.313, 2.5, 0.31, 5.4], "800 to 900": [7.5, 0.182, 1.3, 0.24, 8.9], "900 to 1000": [4.1, 0.081, 0.2, 0.09, 14.6], "1000 to 1100": [8.1, 0.18, 0.7, 0.21, 32.6], "1100 to 1200": [6.9, 0.272, 0.7, 0.22, 13.6], "1200 to 1300": [2.8, 0.214, 0.2, 0.1, 3.7], "1300 to 1400": [0.1, 0.056, 0.0, 0.02, 0.2], "1400 to 1500": [0.1, 0.063, 0.0, 0.02, 0.2]}}, "dielectric_response": {"method": "Perturbation theory in r²SCAN+rVV10 by our DFT code, on a shifted 2×2×2 mesh, with the ions' part from the harmonic modes at Γ. One soft mode can dominate that part in a cell, so these are medians over every cell.", "known_error": "These weren't themselves checked against measurements. In 356 oxide cells both constants were a median 2% above those of a method in VASP, whose static constant erred by about 25% against measured oxides. That one was 1.6 to 1.8 times too high for five of nine films with much La or Zr, and only 0.4 to 0.6 of the four highest measured constants, those of Nb₂O₅, SrTa₂O₆, LaLuO₃ and a bismuth borate.", "electronic_dielectric_constant": 2.34, "static_dielectric_constant": 4.29, "mean_born_charges_e": {"N": -1.86, "O": -1.66, "Si": 3.2}}, "run_times": ["r²SCAN+rVV10 relaxation, perturbation theory with a field and Allen–Feldman sums in our DFT code, 6 runs (96 to 104 atoms): 369 to 444 s each on 16 vCPUs (AMD EPYC)."]}